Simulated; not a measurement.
{"formula": "ZrNb5Ru6", "space_group": "P2/m", "property": "magnetic ground state among collinear orders", "method": {"name": "r²SCAN", "program": "dft", "known_error": "On metals with no moment on V to Ni or in an f shell in our tests, it told rightly whether a magnet has a net moment or is an antiferromagnet in 4 of 7, gave moments to 7 of 18 that have no magnetic order, and made weak magnets' moments several times too large. Its competing phases and elements may have used any of our builds. Put on one zero, their energies agreed within 0.13 meV per atom in nine of ten, but about one magnetic run in fifty ended in another state."}, "notes": ["The moments are spins alone, and a site's is that within a sphere whose radius is about 0.4 of its atom's shortest bond.", "A label such as Nb2 counts that element's sites, in the structure's order."], "caution": "Some of these results are doubtful; see the notes after them.", "values": {"magnetic_order": "antiferromagnetic", "kind_of_order_is_decided_in_this_method": true, "net_moment_μB_per_formula_unit": 0.0, "site_moments_μB": {"Nb2": [0.22, -0.22], "Nb3": [0.22, -0.22], "Ru1": [0.07, -0.07], "Ru2": [0.03, -0.03]}, "list_of_orders": [{"order": "the ground state's order (spins opposed in none of the Nb2–Nb3 pairs at 3.10 Å, all of the Nb2–Nb2 pairs at 3.42 Å and none of the Nb3–Nb3 pairs at 4.76 Å)", "energy_meV_per_magnetic_atom": -3.4}, {"order": "spins opposed in none of the Nb2–Nb3 pairs at 3.10 Å, all of the Nb2–Nb2 pairs at 3.42 Å and all of the Nb3–Nb3 pairs at 4.76 Å", "energy_meV_per_magnetic_atom": -2.9}, {"order": "spins opposed in all of the Nb2–Nb3 pairs at 3.10 Å, none of the Nb2–Nb2 pairs at 3.42 Å and all of the Nb3–Nb3 pairs at 4.76 Å", "energy_meV_per_magnetic_atom": -2.0}, {"order": "spins opposed in all of the Nb2–Nb3 pairs at 3.10 Å, none of the Nb2–Nb2 pairs at 3.42 Å and none of the Nb3–Nb3 pairs at 4.76 Å", "energy_meV_per_magnetic_atom": 0}]}, "structure": {"cell": {"a": 4.513, "b": 6.209, "c": 7.058, "beta": 103.7}, "sites": [["Zr", "1a", 0, 0, 0], ["Nb", "1b", 0, 0.5, 0], ["Nb", "2m", 0.3596, 0, 0.6506], ["Nb", "2n", 0.3596, 0.5, 0.6525], ["Ru", "2j", 0.5, 0.2559, 0], ["Ru", "4o", 0.1224, 0.2533, 0.3166]], "relaxed_in": "r²SCAN", "starting_structure": "a calculated one from the Alexandria database"}, "ground_state": {"method": "r²SCAN", "program": "dft", "energy_above_hull_meV_per_atom": 47}, "notes_on_the_results": {"notes": ["By their coarse meshes of k-points, the list's energies can be several meV off.", "Spins are parallel out to 3.10 Å, and opposed in all of the Nb2–Nb2 pairs at 3.43 Å and in all of the Nb3–Nb3 pairs at 3.44 Å. The spins form (100) layers 1.2 to 3.2 Å apart, two up and two down. DFT often gives a metal weak moments that the real one lacks, so this one's may not be real.", "This is the lowest state found from 32 collinear starts. The list's distances and energies, per magnetic atom, are from rougher runs with fewer k-points, on the structure relaxed from parallel spins. With the two compared states relaxed and with the full k-points, this state lies 5.0 meV per magnetic atom below the state that parallel spins led to. Some spins of a parallel start turned over by themselves, so there is no relaxed parallel state to compare with. The list leaves out the state without moments, which lies at +3.8. The atoms that count as magnetic here are 4/5 of the Nb."]}}